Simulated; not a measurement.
{"formula": "TaSi2", "space_group": "P6_222", "property": "dilute substitutional solute", "of": {"solute": "Y"}, "method": {"name": "r²SCAN supercell, relaxed in a fixed cell and corrected for its strain", "program": "dft", "known_error": "In pure non-magnetic metals, plain r²SCAN missed 22 measured heats of solution by 0.13 eV on average and up to 0.5, 32 changes of volume by 0.6 Å³ and up to 3.8, with transition metals' the worst, and 18 bindings with a vacancy by 0.07 eV and up to 0.2, and all three heats at saturation were 0.3 to 0.7 eV too high; no compound was checked."}, "notes": ["One atom of Y took the place of one of Ta or Si in a supercell of 72 atoms that repeats every 9.6 Å, and the atoms were relaxed in the fixed cell. Each of two unlike sites was calculated.", "No site between the atoms was calculated. Each relaxation kept its starting symmetry, so a lower form with less would have been missed. Zero-point motion and the entropy of vibrations are left out.", "The values leave out spin–orbit coupling."], "caution": "Some of these results are doubtful; see the notes after them.", "structure": {"cell": {"a": 4.78, "c": 6.555}, "sites": [["Ta", "3c", 0.5, 0, 0], ["Si", "6i", 0.1583, 0.3166, 0]], "relaxed_in": "r²SCAN", "starting_structure": "a calculated one from the Materials Project"}, "values": {"replaces": "Ta", "heat_of_solution_from_its_element_eV": 0.31, "chemical_potential_of_the_replaced_atom_for_that_heat_from_its_element_eV": -1.38, "heat_of_solution_at_saturation_eV": 2.24, "change_of_volume_Å3_per_solute_atom": 11.5, "strongest_binding_with_a_neighbouring_vacancy_eV": 0.4, "that_vacancy_is_of": "Si"}, "ground_state": {"method": "r²SCAN", "program": "dft", "energy_above_hull_meV_per_atom": 0, "magnetic_order": "none"}, "notes_on_the_results": {"notes": ["Its heat of solution on Ta is 0.31 eV, counted from hcp Y (space group P6_3/mmc, ferromagnetic in r²SCAN, unlike the real metal; the moments lower it by about 40 meV per atom). That is for the growth of the host that favours the solute most, with a chemical potential, counted from the element at 0 K, of −1.38 eV for Ta, in equilibrium with elemental Si. It would be 2.98 eV on Si, in the growth that favours each. So those differences aren't site preferences. In a growth in which the host is poorest in Ta, the Y prefers the site of Ta to that of Si by 2.89 eV. In a growth in which the host is poorest in Si, the Y prefers the site of Ta to that of Si by 2.23 eV. At saturation the heat on Ta is 2.24 eV, with chemical potentials, counted from the elements at 0 K, of −1.93 eV for Y and −1.38 eV for Ta, in equilibrium with elemental Si and solid Y₃Si₅ from our own calculations. That heat depends on how stable solid Y₃Si₅ really is, for which only a predicted structure was used. The higher that is, the less dissolves.", "Relaxing moves the nearest atoms: 10 Si by 0.07 Å outwards on average. By the cell's stress and the host's bulk modulus, each atom of Y would swell the crystal by 11.5 Å³, or 80% of a mean atom's volume. For the fixed cell's strain, 0.05 eV has been taken off its energy there. For so large a misfit, larger cells changed the heats by up to 0.2 eV in our tests. No moment was put on the solute.", "Its binding energy with a vacancy of Si at 2.60 Å is 0.40 eV, so they attract. There the Y, which is on Ta, moves 0.26 Å towards the empty site. With other neighbours it is 0.25 eV for Si at 2.73 Å, 0.01 eV for Si at 2.83 Å and −0.38 eV for Ta at 3.24 Å. Each is counted from the solute and the vacancy in cells of their own, with every cell corrected for its strain. A lone vacancy takes 2.02 eV on Si and 2.12 eV on Ta, in the growth for which the heat of solution is given."]}, "run_times": {"this_property": ["Choice of a supercell: 3 s on 16 vCPUs (AMD EPYC).", "r²SCAN single point, 3 runs (9 atoms, 1,440 k-points): 17 to 19 s each on 4 vCPUs (AMD EPYC), summing to 53 s.", "r²SCAN single point, 16 runs: from 60 s (71 atoms, 18 k-points, spin-polarised) to 7.2 min (71 atoms, 180 k-points) on 16 vCPUs (AMD EPYC), summing to 45 min.", "r²SCAN relaxation in a fixed cell, 16 runs (18 k-points): from 38 s (72 atoms, 4 steps) to 73 s (71 atoms, 7 steps) on 16 vCPUs, summing to 15 min.", "Together these used 16 vCPU-hours.", "Its runs, timed or not, include those on the perfect crystal, but not any shared ones behind its elements' energies and its competing phases."]}}